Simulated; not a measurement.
{"series": "Crystals of Lu with 2 ligands bound by 1 N and 1 O, 1 ligand bound by 1 N and 2 O", "what_changes": "the ligands, or the crystal's form", "about": "These values are gathered from the members' own records, and the series may have further members that aren't given here. A pair of members is compared in the methods that have both. The methods disagree on it if two put it in opposite orders, each by more than any stated margin, and it's otherwise too close to tell if one is within that margin. Signs are counted likewise. A percentage is null where the mean size is within the margin. Agreement between methods doesn't show that they're right.", "quantities": [{"quantity": "the static energy of sublimation, in kJ/mol", "methods_and_checks": ["Plane-wave PAW DFT in VASP 6.6.1, at 520 eV, without spin–orbit coupling. rev-vdW-DF2 relaxed the crystal, with its cell and in its starting symmetry unless a mode at Γ proved clearly unstable, and the free molecule. r²SCAN-D4, r²SCAN+rVV10 and, in all but the dearest crystals, PBE0-D4 are single points on those structures. The compound is taken to stay this crystal and to evaporate whole: melting, other crystal forms, the loss of a ligand and decomposition weren't calculated, so a value doesn't show that it can be sublimed. In a check against measurements, rev-vdW-DF2 met our marks for enthalpies and temperatures, but missed our mark for changes between like compounds. They're mostly halides, carbonyls, cyclopentadienyls and β-diketonates, with no amide or alkoxide. Some vibrations, single points and gases' shapes were redone after its first scores. On 69 measured crystals the enthalpy's mean error was 13% in rev-vdW-DF2, 13% in r²SCAN-D4, 19% in r²SCAN+rVV10 and 11% in PBE0-D4, with biases of +8%, +3%, +17% and +3%. Part of that is the measurements', as two of one compound differ by 13% on average, in the 39 that have several. In rev-vdW-DF2 the change between 92 like pairs was off by 14 kJ/mol (81% of its mean size), with the right sign in 40 of the 53 changes of 10 kJ/mol or more. On 29, the kelvins at which a measured pressure is reached were off by 8%, 12%, 8% and 12%, in that order of methods, and the pressures by a mean 1.0, 1.6, 1.0 and 1.7 powers of ten. For the 16 metal-organics, hypothetical packings included, log10 of the calculated pressure over the measured one averaged +1.2, +1.9, +0.1 and +2.4, and 9 M(acac)3's entropies of sublimation were 12 to 20% too high, which r²SCAN+rVV10's high enthalpies offset. Hypothetical packings were off by 24% in 25 enthalpies and 15% in 6 temperatures, in rev-vdW-DF2. The worst temperature, ZrBr4's, was off by -44%."], "members": [{"member": "Lu(C11H20NO2)3 (C11H20NO2 is COCCN=C(C)C=C([O-])C(C)(C)C) in P-1, hypothetical, packed as its analogue in COD 4318579", "rev-vdW-DF2": 186.5, "r²SCAN-D4": 160.4, "r²SCAN+rVV10": 193.6, "PBE0-D4": 147.2}, {"member": "Lu(C12H22NO2)3 (C12H22NO2 is CCC(C=C([O-])C(C)(C)C)=NCCOC) in P2_1/c, hypothetical, packed as its analogue in COD 4318577", "rev-vdW-DF2": 191.1, "r²SCAN-D4": 166.6, "r²SCAN+rVV10": 200.4, "PBE0-D4": 152.4}], "agreement": {"margin": 2.0, "all methods": {"on_each_member's_sign": {"agree": 2, "disagree": 0}, "on_each_pair's_order": {"agree": 1, "disagree": 0}}, "r²SCAN-D4 against rev-vdW-DF2": {"on_each_member's_sign": {"agree": 2, "disagree": 0}, "on_each_pair's_order": {"agree": 1, "disagree": 0}, "mean_difference": -25.3, "mean_absolute_difference_as_percent_of_the_mean_size": 13.4, "mean_absolute_difference_in_changes_between_members_as_percent_of_their_mean_size": 34.8}, "r²SCAN+rVV10 against rev-vdW-DF2": {"on_each_member's_sign": {"agree": 2, "disagree": 0}, "on_each_pair's_order": {"agree": 1, "disagree": 0}, "mean_difference": 8.2, "mean_absolute_difference_as_percent_of_the_mean_size": 4.3, "mean_absolute_difference_in_changes_between_members_as_percent_of_their_mean_size": 47.8}, "PBE0-D4 against rev-vdW-DF2": {"on_each_member's_sign": {"agree": 2, "disagree": 0}, "on_each_pair's_order": {"agree": 1, "disagree": 0}, "mean_difference": -39.0, "mean_absolute_difference_as_percent_of_the_mean_size": 20.7, "mean_absolute_difference_in_changes_between_members_as_percent_of_their_mean_size": 13.0}}}]}